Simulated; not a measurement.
{"formula": "Mg8Rh4B", "space_group": "Fd-3m", "property": "phonon spectrum", "method": {"name": "harmonic phonons by finite displacements in r²SCAN", "program": "The DFT code for the forces and phonopy 4.13 for the interpolation, with our own scripts for the force constants and sums", "known_error": "In our tests on crystals that r²SCAN makes metals without moments, the entropy at 298 K was typically 2% from the measured one and at worst 13% too low (13 crystals), the highest optical frequency at Γ, without any longitudinal shift, typically 4% and at worst 14% (14), and the zone's boundary wasn't tested."}, "notes": ["The force constants are from frozen waves at 3 distinct wavevectors, on a superlattice that is at least 17 Å across.", "The electrons are smeared by 0.15 eV, which weakens any anomaly that comes from the Fermi surface.", "The sums over the modes are given whether or not the crystal survives to each temperature, and leave out anharmonicity, thermal expansion and the electrons' part.", "The k-points can move a metal's low modes far: in our tests a denser mesh raised one by half in one metal, and made a large imaginary one real in another.", "An instability that the Fermi surface causes between the calculated wavevectors could be missed, as could a weak one to a uniform strain.", "The Debye temperature is that of a Debye spectrum with the same mean frequency, and can lie far from the usual one, which rests on the sound waves.", "The dispersion's lines are in the reciprocal axes of the conventional cell, and run from Γ up to the wave that doubles the primitive cell. A point with * is interpolated, which is least sure for the lowest branches, and can make a real mode imaginary."], "structure": {"origin_choice": 2, "cell": {"a": 12.148}, "sites": [["Mg", "16c", 0, 0, 0], ["Mg", "48f", 0.4241, 0.125, 0.125], ["Rh", "32e", 0.2205, 0.2205, 0.2205], ["B", "8a", 0.125, 0.125, 0.125]], "relaxed_in": "r²SCAN", "starting_structure": "a calculated one from the Materials Project"}, "values": {"has_imaginary_modes": false, "highest_frequency_cm-1": 556, "optical_frequencies_at_gamma_cm-1": [74, 74, 88, 88, 88, 93, 93, 93, 93, 93, 100, 100, 100, 104, 104, 104, 114, 114, 114, 138, 138, 138, 145, 145, 145, 145, 145, 163, 163, 163, 168, 168, 174, 174, 174, 175, 199, 200, 200, 200, 204, 207, 212, 212, 212, 232, 232, 232, 249, 249, 249, 265, 265, 265, 267, 267, 289, 289, 289, 291, 291, 291, 303, 303, 303, 311, 311, 311, 312, 548, 548, 548, 552, 552, 552], "frequencies_at_zone_boundary_cm-1": {"L": [52, 52, 69, 69, 88, 88, 92, 92, 92, 97, 97, 98, 101, 101, 101, 104, 106, 106, 108, 110, 118, 118, 131, 131, 136, 145, 149, 149, 161, 161, 163, 163, 166, 168, 168, 173, 173, 174, 178, 184, 190, 194, 194, 195, 212, 216, 219, 223, 223, 235, 235, 244, 244, 254, 254, 260, 269, 276, 280, 280, 284, 284, 291, 291, 295, 305, 305, 305, 309, 310, 310, 312, 544, 549, 549, 552, 553, 553], "X": [66, 66, 68, 68, 84, 84, 92, 92, 96, 96, 101, 101, 101, 101, 102, 102, 105, 105, 112, 112, 121, 121, 125, 125, 154, 154, 155, 155, 157, 157, 162, 162, 171, 171, 172, 172, 178, 178, 181, 181, 186, 186, 197, 197, 197, 197, 229, 229, 230, 230, 238, 238, 248, 248, 260, 260, 266, 266, 281, 281, 291, 291, 294, 294, 297, 297, 300, 300, 310, 310, 313, 313, 545, 545, 550, 550, 556, 556]}, "dispersion_cm-1": {"(ζ, 0, 0)": {"ζ = 0": [0, 0, 0, 74, 74, 88, 88, 88, 93, 93, 93, 93, 93, 100, 100, 100, 104, 104, 104, 114, 114, 114, 138, 138, 138, 145, 145, 145, 145, 145, 163, 163, 163, 168, 168, 173, 173, 173, 175, 199, 200, 200, 200, 204, 207, 212, 212, 212, 232, 232, 232, 249, 249, 249, 265, 265, 265, 267, 267, 289, 289, 289, 291, 291, 291, 303, 303, 303, 311, 311, 311, 312, 548, 548, 548, 552, 552, 552], "ζ = 1/2*": [35, 35, 68, 81, 85, 87, 87, 88, 88, 94, 94, 98, 100, 102, 103, 103, 105, 105, 106, 112, 115, 115, 128, 128, 147, 148, 151, 153, 153, 155, 161, 161, 162, 163, 168, 174, 174, 180, 182, 190, 196, 198, 198, 200, 200, 207, 220, 220, 230, 231, 231, 249, 249, 252, 254, 265, 266, 266, 282, 284, 284, 291, 291, 292, 292, 301, 307, 308, 308, 308, 312, 312, 546, 548, 549, 549, 553, 553], "ζ = 1": [66, 66, 68, 68, 84, 84, 92, 92, 96, 96, 101, 101, 101, 101, 102, 102, 105, 105, 112, 112, 121, 121, 125, 125, 154, 154, 155, 155, 157, 157, 162, 162, 171, 171, 172, 172, 178, 178, 181, 181, 186, 186, 197, 197, 197, 197, 229, 229, 230, 230, 238, 238, 248, 248, 260, 260, 266, 266, 281, 281, 291, 291, 294, 294, 297, 297, 300, 300, 310, 310, 313, 313, 545, 545, 550, 550, 556, 556]}, "(ζ, ζ, 0)": {"ζ = 0": [0, 0, 0, 74, 74, 88, 88, 88, 93, 93, 93, 93, 93, 100, 100, 100, 104, 104, 104, 114, 114, 114, 138, 138, 138, 145, 145, 145, 145, 145, 163, 163, 163, 168, 168, 173, 173, 173, 175, 199, 200, 200, 200, 204, 207, 212, 212, 212, 232, 232, 232, 249, 249, 249, 265, 265, 265, 267, 267, 289, 289, 289, 291, 291, 291, 303, 303, 303, 311, 311, 311, 312, 548, 548, 548, 552, 552, 552], "ζ = 1/2*": [49, 50, 75, 81, 84, 84, 86, 91, 94, 95, 98, 98, 99, 102, 103, 104, 106, 107, 108, 113, 115, 116, 125, 130, 144, 150, 151, 153, 154, 160, 163, 164, 165, 166, 167, 171, 176, 179, 182, 184, 189, 191, 195, 197, 206, 211, 223, 224, 225, 231, 236, 244, 246, 254, 256, 259, 267, 277, 277, 280, 285, 290, 291, 292, 295, 301, 305, 305, 310, 311, 311, 311, 545, 548, 549, 551, 553, 553], "ζ = 1": [66, 66, 68, 68, 84, 84, 92, 92, 96, 96, 101, 101, 101, 101, 102, 102, 105, 105, 112, 112, 121, 121, 125, 125, 154, 154, 155, 155, 157, 157, 162, 162, 171, 171, 172, 172, 178, 178, 181, 181, 186, 186, 197, 197, 197, 197, 229, 229, 230, 230, 238, 238, 248, 248, 260, 260, 266, 266, 281, 281, 291, 291, 294, 294, 297, 297, 300, 300, 310, 310, 313, 313, 545, 545, 550, 550, 556, 556]}, "(ζ, ζ, ζ)": {"ζ = 0": [0, 0, 0, 74, 74, 88, 88, 88, 93, 93, 93, 93, 93, 100, 100, 100, 104, 104, 104, 114, 114, 114, 138, 138, 138, 145, 145, 145, 145, 145, 163, 163, 163, 168, 168, 173, 173, 173, 175, 199, 200, 200, 200, 204, 207, 212, 212, 212, 232, 232, 232, 249, 249, 249, 265, 265, 265, 267, 267, 289, 289, 289, 291, 291, 291, 303, 303, 303, 311, 311, 311, 312, 548, 548, 548, 552, 552, 552], "ζ = 1/4*": [31, 31, 60, 77, 77, 88, 88, 90, 90, 94, 95, 95, 100, 101, 103, 103, 104, 105, 105, 112, 114, 114, 132, 132, 137, 146, 148, 148, 154, 154, 161, 161, 162, 169, 169, 172, 175, 175, 180, 192, 197, 197, 197, 202, 204, 214, 217, 217, 227, 232, 232, 248, 248, 254, 258, 258, 267, 275, 275, 283, 287, 287, 291, 291, 293, 304, 304, 307, 310, 310, 311, 311, 546, 548, 548, 551, 552, 552], "ζ = 1/2": [52, 52, 69, 69, 88, 88, 92, 92, 92, 97, 97, 98, 101, 101, 101, 104, 106, 106, 108, 110, 118, 118, 131, 131, 136, 145, 149, 149, 161, 161, 163, 163, 166, 168, 168, 173, 173, 174, 178, 184, 190, 194, 194, 195, 212, 216, 219, 223, 223, 235, 235, 244, 244, 254, 254, 260, 269, 276, 280, 280, 284, 284, 291, 291, 295, 305, 305, 305, 309, 310, 310, 312, 544, 549, 549, 552, 553, 553]}}, "density_of_states": {"bin_width_cm-1": 40, "percent_of_modes": [1, 5, 23, 10, 18, 9, 10, 16, 0, 0, 0, 0, 0, 8]}, "mean_frequency_cm-1": 212, "mean_frequency_by_element_cm-1": {"Mg": 219, "Rh": 123, "B": 514}, "debye_temperature_of_the_mean_frequency_K": 407, "widest_gap_cm-1": 231, "branch_groups": [{"branches": 72, "range_cm-1": [0, 313], "kinetic_energy_percent": {"Mg": 67, "Rh": 33}}, {"branches": 6, "range_cm-1": [544, 556], "kinetic_energy_percent": {"B": 92}}], "zero_point_energy_meV_per_atom": 39.4, "vibrational_free_energy_meV_per_atom": {"50 K": 39, "100 K": 36, "200 K": 20, "298 K": -6, "600 K": -127, "1000 K": -345}, "vibrational_entropy_J_per_K_mol_atoms": {"50 K": 2.5, "100 K": 9.1, "200 K": 21.0, "298 K": 29.6, "600 K": 46.0, "1000 K": 58.5}, "isochoric_heat_capacity_J_per_K_mol_atoms": {"50 K": 5.7, "100 K": 13.5, "200 K": 20.2, "298 K": 22.5, "600 K": 24.3, "1000 K": 24.7}, "isochoric_specific_heat_at_298_K_J_per_g_K": 0.473, "mean_on_site_force_constant_N_per_m": {"Mg": 75, "Rh": 124, "B": 178}, "rms_displacement_along_one_axis_at_298_K_Å": {"Mg": 0.104, "Rh": 0.091, "B": 0.102}, "rms_displacement_along_one_axis_at_0_K_Å": {"Mg": 0.06, "Rh": 0.04, "B": 0.063}}, "ground_state": {"method": "r²SCAN", "program": "dft", "energy_above_hull_meV_per_atom": 0, "magnetic_order": "none"}, "notes_on_the_results": {"notes": ["The zone's boundary is listed only where a wave doubles the cell. The softest mode there has 75% of its kinetic energy on Rh and 23% on Mg, and moves the atoms mostly across the wavevector."]}, "run_times": {"this_property": ["r²SCAN single point (26 atoms, 128 k-points): 22 s on 4 vCPUs (AMD EPYC).", "r²SCAN single point, 22 runs: from 39 s (26 atoms, 128 k-points) to 99 s (52 atoms, 64 k-points) on 16 vCPUs (AMD EPYC), summing to 28 min.", "phonopy, phonon spectrum and thermal properties from given force constants (26 atoms): 2 s on 4 vCPUs (Intel Xeon).", "phonopy, phonon density of states from given force constants (26 atoms): 2 s on 4 vCPUs (Intel Xeon).", "phonopy, phonon dispersion from given force constants (26 atoms): 2 s on 4 vCPUs (AMD EPYC).", "Together these used 7.5 vCPU-hours."]}}